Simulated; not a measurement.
{"material": "amorphous Al₀.₅In₀.₅O₁.₂₉N₀.₁₄ on GaN", "family": "amorphous insulators on GaN and silicon carbide", "design": {"channel": "GaN", "host": "Al", "guest": "In", "share": 0.5, "nitrogen": 0.1}, "what": "one periodic stack of amorphous Al₀.₅In₀.₅O₁.₂₉N₀.₁₄ and GaN(0001), with two interfaces", "formula": "Al26Ga120In26H18N128O75", "method": "Quenched from the melt with the learned potential PET-MAD, and partly relaxed in r²SCAN with the channel's inner planes held. The barriers use this stack's line-up, HSE06 edges for the channel, and dielectric-dependent PBE0 edges for the vibrating glass. The channel is two mirrored halves, whose backs are capped with hydrogen and face each other across a gap.", "check_against_measurements": {"summary": "Barriers for holes were compared with 18 photoemission values from three groups, mostly of simple oxides on GaN. A change of insulator within one group's values was 0.63 eV off, against 1.03 eV for predicting no change, but among the metal oxides alone it was hardly better than predicting no change. Barriers for electrons failed the same check (1.6 eV off, no better than no change), and oxynitrides, the interface's own dipole and the other properties are unchecked.", "properties": {"barrier for holes": {"bar": "missed, with an error in a change of 0.63 eV, where 0.5 was allowed and predicting no change gives 1.03", "least_change_taken_as_resolved": "0.65 eV"}}, "failed": {"barrier for electrons": "an error in a change of 1.63 eV, against a bar of 0.50 and 1.60 for predicting no change"}}, "caveats": ["By our own rule, a cell is partly crystallised if its cations' strongest Bragg peak is over half a perfect crystal's. Glassy ones have 0.15 to 0.4 of it, and some lie between.", "The hybrid's gaps of these glasses can miss those of real films by about 2 eV either way. Silica's is 9.9 eV against a measured 8.9 (Afanas'ev and Stesmans, 2000), and MgO's barriers on GaN are 2.3 eV for holes and 0.1 for electrons, against a measured 1.2 and 2.8 (Supardan and colleagues, 2019)."], "caution": "Some of these results are doubtful; see the notes after them.", "against_photoemission": "This very pair wasn't compared. In the check's Al₂O₃ on GaN, the insulator's conduction edge over the channel's valence edge is 0.13 eV above the median of 3 series of measurements (whose values span 0.8 eV), and the barrier for holes is within 0.1 eV of the median of 2 series of measurements (whose values span 0.8 eV). In the check's Al₀.₆₄Ti₀.₃₆O₁.₆₈ on GaN, the insulator's conduction edge over the channel's valence edge is 1.55 eV above one group's measured value, and the barrier for holes is 0.66 eV above one group's measured value. Nitrogen moves the valence edge, and this design may miss by another amount.", "quench_ps": 13.8, "partly_crystallised": false, "strongest_bragg_peak_of_the_cations": 0.309, "barriers_ev": {"electrons": -0.09, "holes": 0.35}, "r2scan_gap_at_one_k_point_ev": 1.757, "largest_force_left_ev_angstrom": 0.345, "structure_from_learned_potential": {"lattice_angstrom": [[9.567, 5.524, 0.0], [-9.567, 5.524, 0.0], [0.0, 0.0, 46.887]], "sites_fractional": [["Ga", 0.9956, 0.5003, 0.6006], ["Ga", 0.1664, 0.835, 0.6005], ["Ga", 0.9952, 0.0007, 0.5996], ["Ga", 0.163, 0.3346, 0.5978], ["Ga", 0.3337, 0.6696, 0.5981], ["Ga", 0.326, 0.1647, 0.5982], ["Ga", 0.4983, 0.4986, 0.5963], ["Ga", 0.6656, 0.833, 0.5969], ["Ga", 0.4996, 0.0023, 0.5989], ["Ga", 0.66, 0.3359, 0.5958], ["Ga", 0.8338, 0.6658, 0.5979], ["Ga", 0.8261, 0.1689, 0.5993], ["N", 0.1649, 0.6668, 0.5859], ["N", 0.3326, 0.0003, 0.5854], ["N", 0.1605, 0.1661, 0.5848], ["N", 0.3308, 0.5023, 0.5847], ["N", 0.4985, 0.8354, 0.5846], ["N", 0.492, 0.3299, 0.5829], ["N", 0.6665, 0.6667, 0.5842], ["N", 0.83, 0.0035, 0.585], ["N", 0.6628, 0.1681, 0.5845], ["N", 0.8312, 0.4993, 0.5843], ["N", 0.0009, 0.8366, 0.5855], ["N", 0.9945, 0.3337, 0.5854], ["Ga", 0.166, 0.6666, 0.5439], ["Ga", 0.3332, 0.9998, 0.5436], ["Ga", 0.1658, 0.1663, 0.5432], ["Ga", 0.3327, 0.5003, 0.5429], ["Ga", 0.4996, 0.8337, 0.543], ["Ga", 0.4986, 0.3324, 0.5422], ["Ga", 0.6671, 0.6666, 0.5427], ["Ga", 0.8336, 0.0012, 0.5433], ["Ga", 0.6664, 0.1663, 0.543], ["Ga", 0.8339, 0.5002, 0.5429], ["Ga", 0.0008, 0.8343, 0.5437], ["Ga", 0.9988, 0.3336, 0.5436], ["N", 0.0, 0.5, 0.5294], ["N", 0.1667, 0.8333, 0.5294], ["N", 0.0, 0.0, 0.5294], ["N", 0.1667, 0.3333, 0.5294], ["N", 0.3333, 0.6667, 0.5294], ["N", 0.3333, 0.1667, 0.5294], ["N", 0.5, 0.5, 0.5294], ["N", 0.6667, 0.8333, 0.5294], ["N", 0.5, 0.0, 0.5294], ["N", 0.6667, 0.3333, 0.5294], ["N", 0.8333, 0.6667, 0.5294], ["N", 0.8333, 0.1667, 0.5294], ["Ga", 0.0, 0.5, 0.4876], ["Ga", 0.1667, 0.8333, 0.4876], ["Ga", 0.0, 0.0, 0.4876], ["Ga", 0.1667, 0.3333, 0.4876], ["Ga", 0.3333, 0.6667, 0.4876], ["Ga", 0.3333, 0.1667, 0.4876], ["Ga", 0.5, 0.5, 0.4876], ["Ga", 0.6667, 0.8333, 0.4876], ["Ga", 0.5, 0.0, 0.4876], ["Ga", 0.6667, 0.3333, 0.4876], ["Ga", 0.8333, 0.6667, 0.4876], ["Ga", 0.8333, 0.1667, 0.4876], ["N", 0.1667, 0.6667, 0.474], ["N", 0.3333, 1.0, 0.474], ["N", 0.1667, 0.1667, 0.474], ["N", 0.3333, 0.5, 0.474], ["N", 0.5, 0.8333, 0.474], ["N", 0.5, 0.3333, 0.474], ["N", 0.6667, 0.6667, 0.474], ["N", 0.8333, 1.0, 0.474], ["N", 0.6667, 0.1667, 0.474], ["N", 0.8333, 0.5, 0.474], ["N", 0.0, 0.8333, 0.474], ["N", 1.0, 0.3333, 0.474], ["Ga", 0.1667, 0.6667, 0.4322], ["Ga", 0.3333, 1.0, 0.4322], ["Ga", 0.1667, 0.1667, 0.4322], ["Ga", 0.3333, 0.5, 0.4322], ["Ga", 0.5, 0.8333, 0.4322], ["Ga", 0.5, 0.3333, 0.4322], ["Ga", 0.6667, 0.6667, 0.4322], ["Ga", 0.8333, 1.0, 0.4322], ["Ga", 0.6667, 0.1667, 0.4322], ["Ga", 0.8333, 0.5, 0.4322], ["Ga", 0.0, 0.8333, 0.4322], ["Ga", 1.0, 0.3333, 0.4322], ["N", 0.0, 0.5, 0.4186], ["N", 0.1667, 0.8333, 0.4186], ["N", 0.0, 0.0, 0.4186], ["N", 0.1667, 0.3333, 0.4186], ["N", 0.3333, 0.6667, 0.4186], ["N", 0.3333, 0.1667, 0.4186], ["N", 0.5, 0.5, 0.4186], ["N", 0.6667, 0.8333, 0.4186], ["N", 0.5, 0.0, 0.4186], ["N", 0.6667, 0.3333, 0.4186], ["N", 0.8333, 0.6667, 0.4186], ["N", 0.8333, 0.1667, 0.4186], ["Ga", 0.0, 0.5, 0.3768], ["Ga", 0.1667, 0.8333, 0.3768], ["Ga", 0.0, 0.0, 0.3768], ["Ga", 0.1667, 0.3333, 0.3768], ["Ga", 0.3333, 0.6667, 0.3768], ["Ga", 0.3333, 0.1667, 0.3768], ["Ga", 0.5, 0.5, 0.3768], ["Ga", 0.6667, 0.8333, 0.3768], ["Ga", 0.5, 0.0, 0.3768], ["Ga", 0.6667, 0.3333, 0.3768], ["Ga", 0.8333, 0.6667, 0.3768], ["Ga", 0.8333, 0.1667, 0.3768], ["N", 0.1667, 0.6667, 0.3632], ["N", 0.3333, 1.0, 0.3632], ["N", 0.1667, 0.1667, 0.3632], ["N", 0.3333, 0.5, 0.3632], ["N", 0.5, 0.8333, 0.3632], ["N", 0.5, 0.3333, 0.3632], ["N", 0.6667, 0.6667, 0.3632], ["N", 0.8333, 1.0, 0.3632], ["N", 0.6667, 0.1667, 0.3632], ["N", 0.8333, 0.5, 0.3632], ["N", 0.0, 0.8333, 0.3632], ["N", 1.0, 0.3333, 0.3632], ["H", 0.3333, 1.0, 0.3414], ["H", 0.1667, 0.1667, 0.3414], ["H", 0.3333, 0.5, 0.3414], ["H", 0.5, 0.8333, 0.3414], ["H", 0.6667, 0.6667, 0.3414], ["H", 0.6667, 0.1667, 0.3414], ["H", 0.8333, 0.5, 0.3414], ["H", 0.0, 0.8333, 0.3414], ["H", 1.0, 0.3333, 0.3414], ["Ga", 0.002, 0.5019, 0.0024], ["Ga", 0.1671, 0.8309, 0.9993], ["Ga", 0.0025, 0.0082, 0.9999], ["Ga", 0.1677, 0.3384, 0.0035], ["Ga", 0.3361, 0.6674, 0.0009], ["Ga", 0.3279, 0.158, 0.0007], ["Ga", 0.5013, 0.4978, 0.9997], ["Ga", 0.6695, 0.8335, 0.9983], ["Ga", 0.4989, 0.9976, 1.0], ["Ga", 0.668, 0.3339, 0.001], ["Ga", 0.8311, 0.6649, 0.9983], ["Ga", 0.8348, 0.1682, 0.9997], ["N", 0.1689, 0.6672, 0.0143], ["N", 0.3331, 0.9949, 0.0145], ["N", 0.1686, 0.17, 0.0145], ["N", 0.3378, 0.503, 0.0143], ["N", 0.5022, 0.8339, 0.0136], ["N", 0.4972, 0.3274, 0.0131], ["N", 0.666, 0.665, 0.0135], ["N", 0.8348, 0.0025, 0.0135], ["N", 0.6662, 0.1642, 0.0129], ["N", 0.8348, 0.5027, 0.0143], ["N", 0.0008, 0.8363, 0.0113], ["N", 0.9984, 0.3338, 0.0152], ["Ga", 0.1674, 0.6673, 0.0557], ["Ga", 0.3335, 0.999, 0.0556], ["Ga", 0.1669, 0.1664, 0.0559], ["Ga", 0.3349, 0.5011, 0.0558], ["Ga", 0.501, 0.8337, 0.0551], ["Ga", 0.4995, 0.3325, 0.0551], ["Ga", 0.6668, 0.6668, 0.0549], ["Ga", 0.8332, 0.0001, 0.0551], ["Ga", 0.6667, 0.166, 0.0551], ["Ga", 0.8335, 0.5011, 0.0556], ["Ga", 1.0, 0.8335, 0.0544], ["Ga", 0.9992, 0.333, 0.0562], ["N", 0.0, 0.5, 0.069], ["N", 0.1667, 0.8333, 0.069], ["N", 0.0, 0.0, 0.069], ["N", 0.1667, 0.3333, 0.069], ["N", 0.3333, 0.6667, 0.069], ["N", 0.3333, 0.1667, 0.069], ["N", 0.5, 0.5, 0.069], ["N", 0.6667, 0.8333, 0.069], ["N", 0.5, 0.0, 0.069], ["N", 0.6667, 0.3333, 0.069], ["N", 0.8333, 0.6667, 0.069], ["N", 0.8333, 0.1667, 0.069], ["Ga", 0.0, 0.5, 0.1108], ["Ga", 0.1667, 0.8333, 0.1108], ["Ga", 0.0, 0.0, 0.1108], ["Ga", 0.1667, 0.3333, 0.1108], ["Ga", 0.3333, 0.6667, 0.1108], ["Ga", 0.3333, 0.1667, 0.1108], ["Ga", 0.5, 0.5, 0.1108], ["Ga", 0.6667, 0.8333, 0.1108], ["Ga", 0.5, 0.0, 0.1108], ["Ga", 0.6667, 0.3333, 0.1108], ["Ga", 0.8333, 0.6667, 0.1108], ["Ga", 0.8333, 0.1667, 0.1108], ["N", 0.1667, 0.6667, 0.1244], ["N", 0.3333, 1.0, 0.1244], ["N", 0.1667, 0.1667, 0.1244], ["N", 0.3333, 0.5, 0.1244], ["N", 0.5, 0.8333, 0.1244], ["N", 0.5, 0.3333, 0.1244], ["N", 0.6667, 0.6667, 0.1244], ["N", 0.8333, 1.0, 0.1244], ["N", 0.6667, 0.1667, 0.1244], ["N", 0.8333, 0.5, 0.1244], ["N", 0.0, 0.8333, 0.1244], ["N", 1.0, 0.3333, 0.1244], ["Ga", 0.1667, 0.6667, 0.1662], ["Ga", 0.3333, 1.0, 0.1662], ["Ga", 0.1667, 0.1667, 0.1662], ["Ga", 0.3333, 0.5, 0.1662], ["Ga", 0.5, 0.8333, 0.1662], ["Ga", 0.5, 0.3333, 0.1662], ["Ga", 0.6667, 0.6667, 0.1662], ["Ga", 0.8333, 1.0, 0.1662], ["Ga", 0.6667, 0.1667, 0.1662], ["Ga", 0.8333, 0.5, 0.1662], ["Ga", 0.0, 0.8333, 0.1662], ["Ga", 1.0, 0.3333, 0.1662], ["N", 0.0, 0.5, 0.1798], ["N", 0.1667, 0.8333, 0.1798], ["N", 0.0, 0.0, 0.1798], ["N", 0.1667, 0.3333, 0.1798], ["N", 0.3333, 0.6667, 0.1798], ["N", 0.3333, 0.1667, 0.1798], ["N", 0.5, 0.5, 0.1798], ["N", 0.6667, 0.8333, 0.1798], ["N", 0.5, 0.0, 0.1798], ["N", 0.6667, 0.3333, 0.1798], ["N", 0.8333, 0.6667, 0.1798], ["N", 0.8333, 0.1667, 0.1798], ["Ga", 0.0, 0.5, 0.2216], ["Ga", 0.1667, 0.8333, 0.2216], ["Ga", 0.0, 0.0, 0.2216], ["Ga", 0.1667, 0.3333, 0.2216], ["Ga", 0.3333, 0.6667, 0.2216], ["Ga", 0.3333, 0.1667, 0.2216], ["Ga", 0.5, 0.5, 0.2216], ["Ga", 0.6667, 0.8333, 0.2216], ["Ga", 0.5, 0.0, 0.2216], ["Ga", 0.6667, 0.3333, 0.2216], ["Ga", 0.8333, 0.6667, 0.2216], ["Ga", 0.8333, 0.1667, 0.2216], ["N", 0.1667, 0.6667, 0.2352], ["N", 0.3333, 1.0, 0.2352], ["N", 0.1667, 0.1667, 0.2352], ["N", 0.3333, 0.5, 0.2352], ["N", 0.5, 0.8333, 0.2352], ["N", 0.5, 0.3333, 0.2352], ["N", 0.6667, 0.6667, 0.2352], ["N", 0.8333, 1.0, 0.2352], ["N", 0.6667, 0.1667, 0.2352], ["N", 0.8333, 0.5, 0.2352], ["N", 0.0, 0.8333, 0.2352], ["N", 1.0, 0.3333, 0.2352], ["H", 0.3333, 1.0, 0.257], ["H", 0.1667, 0.1667, 0.257], ["H", 0.3333, 0.5, 0.257], ["H", 0.5, 0.8333, 0.257], ["H", 0.6667, 0.6667, 0.257], ["H", 0.6667, 0.1667, 0.257], ["H", 0.8333, 0.5, 0.257], ["H", 0.0, 0.8333, 0.257], ["H", 1.0, 0.3333, 0.257], ["O", 0.7174, 0.8902, 0.8754], ["O", 0.2894, 0.8311, 0.6941], ["O", 0.2629, 0.2463, 0.7659], ["O", 0.985, 0.993, 0.7424], ["Al", 0.19, 0.3146, 0.8938], ["O", 0.8324, 0.9466, 0.6933], ["In", 0.1679, 0.6639, 0.6626], ["N", 0.2645, 0.0176, 0.9109], ["O", 0.7355, 0.6656, 0.9036], ["O", 0.8417, 0.6677, 0.6367], ["Al", 0.6891, 0.9452, 0.7126], ["In", 0.105, 0.9504, 0.8741], ["N", 0.9294, 0.5347, 0.7955], ["O", 0.3163, 0.1654, 0.6375], ["Al", 0.5, 0.8298, 0.947], ["In", 0.3779, 0.7064, 0.7197], ["In", 0.2812, 0.3189, 0.7217], ["O", 0.6571, 0.4578, 0.7913], ["Al", 0.7028, 0.0493, 0.8083], ["O", 0.4819, 0.4643, 0.6345], ["O", 0.7016, 0.3484, 0.9626], ["O", 0.9937, 0.9389, 0.9128], ["Al", 0.8975, 0.9213, 0.8248], ["O", 0.0827, 0.2988, 0.8063], ["N", 0.5417, 0.3467, 0.9018], ["Al", 0.0076, 0.0149, 0.7057], ["O", 0.5129, 0.5978, 0.8685], ["Al", 0.3213, 0.3985, 0.9434], ["O", 0.8122, 0.6589, 0.9594], ["O", 0.0075, 0.5957, 0.6959], ["O", 0.5627, 0.1586, 0.75], ["N", 0.1745, 0.6351, 0.9067], ["Al", 0.1439, 0.0519, 0.9351], ["O", 0.7391, 0.6435, 0.689], ["O", 0.5148, 0.9503, 0.8086], ["O", 0.0094, 0.2403, 0.9082], ["O", 0.3247, 0.4716, 0.9106], ["In", 0.3509, 0.1073, 0.7623], ["O", 0.7481, 0.9172, 0.8057], ["O", 0.9666, 0.9994, 0.6387], ["O", 0.8749, 0.2195, 0.9602], ["Al", 0.1682, 0.647, 0.945], ["In", 0.7985, 0.5553, 0.8273], ["O", 0.475, 0.1186, 0.8676], ["O", 0.5363, 0.0053, 0.639], ["In", 0.3179, 0.4871, 0.7812], ["O", 0.1686, 0.357, 0.9641], ["O", 0.1103, 0.3431, 0.7446], ["O", 0.01, 0.0541, 0.9605], ["O", 0.3071, 0.265, 0.8721], ["Al", 0.799, 0.5, 0.7629], ["In", 0.3346, 0.4809, 0.6599], ["Al", 0.3915, 0.1753, 0.8925], ["O", 0.1892, 0.649, 0.7435], ["O", 0.0955, 0.1891, 0.6939], ["O", 0.4691, 0.9705, 0.9593], ["O", 0.3489, 0.3788, 0.817], ["In", 0.565, 0.2662, 0.713], ["In", 0.1189, 0.7859, 0.7221], ["O", 0.3619, 0.688, 0.6394], ["O", 0.2307, 0.5399, 0.6892], ["O", 0.7429, 0.3224, 0.6839], ["O", 0.6314, 0.3237, 0.6349], ["In", 0.0441, 0.1624, 0.7712], ["Al", 0.4983, 0.3544, 0.8109], ["Al", 0.6441, 0.7977, 0.7766], ["Al", 0.4856, 0.4266, 0.8726], ["Al", 0.5789, 0.9272, 0.8816], ["O", 0.7573, 0.1195, 0.7184], ["O", 0.8175, 0.7506, 0.8432], ["Al", 0.6942, 0.7216, 0.8719], ["O", 0.9922, 0.5174, 0.6394], ["O", 0.4215, 0.3788, 0.6843], ["O", 0.7996, 0.1634, 0.7806], ["O", 0.7464, 0.7365, 0.7619], ["O", 0.7932, 0.1584, 0.8366], ["Al", 0.4689, 0.3089, 0.6529], ["O", 0.4235, 0.173, 0.8045], ["O", 0.4888, 0.165, 0.6734], ["N", 0.0265, 0.0738, 0.8491], ["O", 0.1785, 0.8745, 0.8424], ["O", 0.4813, 0.8249, 0.9105], ["Al", 0.8553, 0.3632, 0.9478], ["Al", 0.5199, 0.8453, 0.6521], ["Al", 0.931, 0.838, 0.7632], ["O", 0.0813, 0.916, 0.6933], ["O", 0.811, 0.1851, 0.6399], ["O", 0.2136, 0.2302, 0.9263], ["Al", 0.3186, 0.9683, 0.9443], ["O", 0.5847, 0.4145, 0.8443], ["In", 0.8054, 0.8221, 0.9351], ["N", 0.6614, 0.8463, 0.9591], ["O", 0.5459, 0.8373, 0.6889], ["O", 0.2731, 0.0806, 0.9642], ["O", 0.5054, 0.6836, 0.7981], ["In", 0.9825, 0.1802, 0.658], ["O", 0.85, 0.3817, 0.746], ["O", 0.9431, 0.6913, 0.7513], ["O", 0.6515, 0.822, 0.6364], ["O", 0.5991, 0.8512, 0.7442], ["O", 0.993, 0.9355, 0.7946], ["O", 0.3353, 0.6774, 0.9605], ["N", 0.8576, 0.429, 0.8532], ["In", 0.9254, 0.3547, 0.8145], ["In", 0.3458, 0.6389, 0.8856], ["In", 0.2768, 0.0032, 0.6708], ["O", 0.1602, 0.3851, 0.8622], ["In", 0.129, 0.6983, 0.7843], ["O", 0.1946, 0.8417, 0.6392], ["Al", 0.4314, 0.7653, 0.8182], ["O", 0.6947, 0.1034, 0.8909], ["O", 0.6655, 0.4526, 0.7354], ["O", 0.1536, 0.3445, 0.6371], ["Al", 0.6549, 0.1942, 0.6554], ["In", 0.0377, 0.4568, 0.7232], ["O", 0.4461, 0.8105, 0.8554], ["O", 0.8348, 0.4115, 0.914], ["In", 0.6837, 0.2846, 0.8788], ["O", 0.4802, 0.4614, 0.9607], ["Al", 0.1795, 0.2784, 0.8358], ["Al", 0.0223, 0.2125, 0.9453], ["In", 0.8309, 0.5253, 0.6684], ["In", 0.8795, 0.1118, 0.8735], ["N", 0.41, 0.5398, 0.7377], ["Al", 0.738, 0.1976, 0.7486], ["O", 0.2039, 0.894, 0.7633], ["O", 0.0135, 0.51, 0.9621], ["In", 0.3803, 0.0086, 0.8314], ["O", 0.1806, 0.8063, 0.9591], ["O", 0.339, 0.1556, 0.7193], ["In", 0.8076, 0.8076, 0.6598], ["In", 0.6208, 0.6036, 0.7257], ["In", 0.0043, 0.5192, 0.884], ["In", 0.6693, 0.4866, 0.9331], ["O", 0.2613, 0.6463, 0.8063]]}, "structure_after_r2scan": {"lattice_angstrom": [[9.567, 5.524, 0.0], [-9.567, 5.524, 0.0], [0.0, 0.0, 46.887]], "sites_fractional": [["Ga", 0.9974, 0.4986, 0.6], ["Ga", 0.168, 0.8335, 0.6006], ["Ga", 0.9951, 0.9968, 0.5997], ["Ga", 0.1638, 0.3317, 0.5981], ["Ga", 0.3341, 0.6671, 0.5976], ["Ga", 0.3268, 0.1619, 0.5984], ["Ga", 0.4998, 0.4962, 0.5963], ["Ga", 0.6669, 0.8308, 0.597], ["Ga", 0.501, 0.9993, 0.5989], ["Ga", 0.6615, 0.3334, 0.5957], ["Ga", 0.8358, 0.6638, 0.5974], ["Ga", 0.8285, 0.1666, 0.5992], ["N", 0.1661, 0.6657, 0.5856], ["N", 0.3344, 0.9984, 0.5854], ["N", 0.161, 0.1633, 0.585], ["N", 0.3317, 0.4995, 0.5848], ["N", 0.4999, 0.8331, 0.5845], ["N", 0.4932, 0.3275, 0.5829], ["N", 0.6677, 0.6646, 0.5842], ["N", 0.8309, 0.001, 0.5849], ["N", 0.6643, 0.1657, 0.5845], ["N", 0.8324, 0.4969, 0.584], ["N", 0.0027, 0.8349, 0.5853], ["N", 0.9966, 0.3319, 0.5853], ["Ga", 0.1662, 0.6668, 0.5438], ["Ga", 0.3335, 0.9996, 0.5437], ["Ga", 0.1657, 0.166, 0.5434], ["Ga", 0.3327, 0.4999, 0.543], ["Ga", 0.4999, 0.8337, 0.5429], ["Ga", 0.4987, 0.332, 0.5422], ["Ga", 0.6672, 0.6665, 0.5428], ["Ga", 0.8337, 0.0009, 0.5433], ["Ga", 0.6665, 0.166, 0.543], ["Ga", 0.8339, 0.4999, 0.5428], ["Ga", 0.0013, 0.8344, 0.5436], ["Ga", 0.9992, 0.3334, 0.5436], ["N", 0.0, 0.5, 0.5294], ["N", 0.1667, 0.8333, 0.5294], ["N", 0.0, 0.0, 0.5294], ["N", 0.1667, 0.3333, 0.5294], ["N", 0.3333, 0.6667, 0.5294], ["N", 0.3333, 0.1667, 0.5294], ["N", 0.5, 0.5, 0.5294], ["N", 0.6667, 0.8333, 0.5294], ["N", 0.5, 0.0, 0.5294], ["N", 0.6667, 0.3333, 0.5294], ["N", 0.8333, 0.6667, 0.5294], ["N", 0.8333, 0.1667, 0.5294], ["Ga", 0.0, 0.5, 0.4876], ["Ga", 0.1667, 0.8333, 0.4876], ["Ga", 0.0, 0.0, 0.4876], ["Ga", 0.1667, 0.3333, 0.4876], ["Ga", 0.3333, 0.6667, 0.4876], ["Ga", 0.3333, 0.1667, 0.4876], ["Ga", 0.5, 0.5, 0.4876], ["Ga", 0.6667, 0.8333, 0.4876], ["Ga", 0.5, 0.0, 0.4876], ["Ga", 0.6667, 0.3333, 0.4876], ["Ga", 0.8333, 0.6667, 0.4876], ["Ga", 0.8333, 0.1667, 0.4876], ["N", 0.1667, 0.6667, 0.474], ["N", 0.3333, 1.0, 0.474], ["N", 0.1667, 0.1667, 0.474], ["N", 0.3333, 0.5, 0.474], ["N", 0.5, 0.8333, 0.474], ["N", 0.5, 0.3333, 0.474], ["N", 0.6667, 0.6667, 0.474], ["N", 0.8333, 1.0, 0.474], ["N", 0.6667, 0.1667, 0.474], ["N", 0.8333, 0.5, 0.474], ["N", 0.0, 0.8333, 0.474], ["N", 1.0, 0.3333, 0.474], ["Ga", 0.1667, 0.6667, 0.4322], ["Ga", 0.3333, 1.0, 0.4322], ["Ga", 0.1667, 0.1667, 0.4322], ["Ga", 0.3333, 0.5, 0.4322], ["Ga", 0.5, 0.8333, 0.4322], ["Ga", 0.5, 0.3333, 0.4322], ["Ga", 0.6667, 0.6667, 0.4322], ["Ga", 0.8333, 1.0, 0.4322], ["Ga", 0.6667, 0.1667, 0.4322], ["Ga", 0.8333, 0.5, 0.4322], ["Ga", 0.0, 0.8333, 0.4322], ["Ga", 1.0, 0.3333, 0.4322], ["N", 0.0, 0.5, 0.4186], ["N", 0.1667, 0.8333, 0.4186], ["N", 0.0, 0.0, 0.4186], ["N", 0.1667, 0.3333, 0.4186], ["N", 0.3333, 0.6667, 0.4186], ["N", 0.3333, 0.1667, 0.4186], ["N", 0.5, 0.5, 0.4186], ["N", 0.6667, 0.8333, 0.4186], ["N", 0.5, 0.0, 0.4186], ["N", 0.6667, 0.3333, 0.4186], ["N", 0.8333, 0.6667, 0.4186], ["N", 0.8333, 0.1667, 0.4186], ["Ga", 0.0, 0.5, 0.3768], ["Ga", 0.1667, 0.8333, 0.3768], ["Ga", 0.0, 0.0, 0.3768], ["Ga", 0.1667, 0.3333, 0.3768], ["Ga", 0.3333, 0.6667, 0.3768], ["Ga", 0.3333, 0.1667, 0.3768], ["Ga", 0.5, 0.5, 0.3768], ["Ga", 0.6667, 0.8333, 0.3768], ["Ga", 0.5, 0.0, 0.3768], ["Ga", 0.6667, 0.3333, 0.3768], ["Ga", 0.8333, 0.6667, 0.3768], ["Ga", 0.8333, 0.1667, 0.3768], ["N", 0.1667, 0.6667, 0.3632], ["N", 0.3333, 1.0, 0.3632], ["N", 0.1667, 0.1667, 0.3632], ["N", 0.3333, 0.5, 0.3632], ["N", 0.5, 0.8333, 0.3632], ["N", 0.5, 0.3333, 0.3632], ["N", 0.6667, 0.6667, 0.3632], ["N", 0.8333, 1.0, 0.3632], ["N", 0.6667, 0.1667, 0.3632], ["N", 0.8333, 0.5, 0.3632], ["N", 0.0, 0.8333, 0.3632], ["N", 1.0, 0.3333, 0.3632], ["H", 0.3333, 1.0, 0.3414], ["H", 0.1667, 0.1667, 0.3414], ["H", 0.3333, 0.5, 0.3414], ["H", 0.5, 0.8333, 0.3414], ["H", 0.6667, 0.6667, 0.3414], ["H", 0.6667, 0.1667, 0.3414], ["H", 0.8333, 0.5, 0.3414], ["H", 0.0, 0.8333, 0.3414], ["H", 1.0, 0.3333, 0.3414], ["Ga", 0.0019, 0.5014, 0.0022], ["Ga", 0.1672, 0.8306, 0.9995], ["Ga", 0.0028, 0.0075, 0.9998], ["Ga", 0.1677, 0.3379, 0.0027], ["Ga", 0.3365, 0.6674, 0.0009], ["Ga", 0.328, 0.1577, 0.0007], ["Ga", 0.5004, 0.4972, 0.999], ["Ga", 0.67, 0.833, 0.9984], ["Ga", 0.499, 0.9977, 0.0002], ["Ga", 0.6682, 0.3334, 0.0011], ["Ga", 0.8303, 0.6633, 0.9983], ["Ga", 0.8351, 0.1677, 0.9996], ["N", 0.1691, 0.6667, 0.0143], ["N", 0.3332, 0.9947, 0.0146], ["N", 0.169, 0.1701, 0.0144], ["N", 0.3374, 0.5023, 0.014], ["N", 0.5025, 0.8338, 0.0137], ["N", 0.4974, 0.3276, 0.0129], ["N", 0.6653, 0.6635, 0.0134], ["N", 0.8355, 0.0026, 0.0135], ["N", 0.6669, 0.1639, 0.013], ["N", 0.8352, 0.502, 0.0144], ["N", 0.0006, 0.8355, 0.0114], ["N", 0.999, 0.3335, 0.0149], ["Ga", 0.1674, 0.6671, 0.0557], ["Ga", 0.3335, 0.999, 0.0557], ["Ga", 0.1669, 0.1667, 0.0557], ["Ga", 0.3348, 0.5009, 0.0556], ["Ga", 0.5009, 0.8337, 0.0552], ["Ga", 0.4994, 0.3328, 0.055], ["Ga", 0.6664, 0.6663, 0.0548], ["Ga", 0.8333, 0.0003, 0.055], ["Ga", 0.6668, 0.1659, 0.0551], ["Ga", 0.8336, 0.5011, 0.0556], ["Ga", 0.9997, 0.8334, 0.0543], ["Ga", 0.9993, 0.333, 0.056], ["N", 0.0, 0.5, 0.069], ["N", 0.1667, 0.8333, 0.069], ["N", 0.0, 0.0, 0.069], ["N", 0.1667, 0.3333, 0.069], ["N", 0.3333, 0.6667, 0.069], ["N", 0.3333, 0.1667, 0.069], ["N", 0.5, 0.5, 0.069], ["N", 0.6667, 0.8333, 0.069], ["N", 0.5, 0.0, 0.069], ["N", 0.6667, 0.3333, 0.069], ["N", 0.8333, 0.6667, 0.069], ["N", 0.8333, 0.1667, 0.069], ["Ga", 0.0, 0.5, 0.1108], ["Ga", 0.1667, 0.8333, 0.1108], ["Ga", 0.0, 0.0, 0.1108], ["Ga", 0.1667, 0.3333, 0.1108], ["Ga", 0.3333, 0.6667, 0.1108], ["Ga", 0.3333, 0.1667, 0.1108], ["Ga", 0.5, 0.5, 0.1108], ["Ga", 0.6667, 0.8333, 0.1108], ["Ga", 0.5, 0.0, 0.1108], ["Ga", 0.6667, 0.3333, 0.1108], ["Ga", 0.8333, 0.6667, 0.1108], ["Ga", 0.8333, 0.1667, 0.1108], ["N", 0.1667, 0.6667, 0.1244], ["N", 0.3333, 1.0, 0.1244], ["N", 0.1667, 0.1667, 0.1244], ["N", 0.3333, 0.5, 0.1244], ["N", 0.5, 0.8333, 0.1244], ["N", 0.5, 0.3333, 0.1244], ["N", 0.6667, 0.6667, 0.1244], ["N", 0.8333, 1.0, 0.1244], ["N", 0.6667, 0.1667, 0.1244], ["N", 0.8333, 0.5, 0.1244], ["N", 0.0, 0.8333, 0.1244], ["N", 1.0, 0.3333, 0.1244], ["Ga", 0.1667, 0.6667, 0.1662], ["Ga", 0.3333, 1.0, 0.1662], ["Ga", 0.1667, 0.1667, 0.1662], ["Ga", 0.3333, 0.5, 0.1662], ["Ga", 0.5, 0.8333, 0.1662], ["Ga", 0.5, 0.3333, 0.1662], ["Ga", 0.6667, 0.6667, 0.1662], ["Ga", 0.8333, 1.0, 0.1662], ["Ga", 0.6667, 0.1667, 0.1662], ["Ga", 0.8333, 0.5, 0.1662], ["Ga", 0.0, 0.8333, 0.1662], ["Ga", 1.0, 0.3333, 0.1662], ["N", 0.0, 0.5, 0.1798], ["N", 0.1667, 0.8333, 0.1798], ["N", 0.0, 0.0, 0.1798], ["N", 0.1667, 0.3333, 0.1798], ["N", 0.3333, 0.6667, 0.1798], ["N", 0.3333, 0.1667, 0.1798], ["N", 0.5, 0.5, 0.1798], ["N", 0.6667, 0.8333, 0.1798], ["N", 0.5, 0.0, 0.1798], ["N", 0.6667, 0.3333, 0.1798], ["N", 0.8333, 0.6667, 0.1798], ["N", 0.8333, 0.1667, 0.1798], ["Ga", 0.0, 0.5, 0.2216], ["Ga", 0.1667, 0.8333, 0.2216], ["Ga", 0.0, 0.0, 0.2216], ["Ga", 0.1667, 0.3333, 0.2216], ["Ga", 0.3333, 0.6667, 0.2216], ["Ga", 0.3333, 0.1667, 0.2216], ["Ga", 0.5, 0.5, 0.2216], ["Ga", 0.6667, 0.8333, 0.2216], ["Ga", 0.5, 0.0, 0.2216], ["Ga", 0.6667, 0.3333, 0.2216], ["Ga", 0.8333, 0.6667, 0.2216], ["Ga", 0.8333, 0.1667, 0.2216], ["N", 0.1667, 0.6667, 0.2352], ["N", 0.3333, 1.0, 0.2352], ["N", 0.1667, 0.1667, 0.2352], ["N", 0.3333, 0.5, 0.2352], ["N", 0.5, 0.8333, 0.2352], ["N", 0.5, 0.3333, 0.2352], ["N", 0.6667, 0.6667, 0.2352], ["N", 0.8333, 1.0, 0.2352], ["N", 0.6667, 0.1667, 0.2352], ["N", 0.8333, 0.5, 0.2352], ["N", 0.0, 0.8333, 0.2352], ["N", 1.0, 0.3333, 0.2352], ["H", 0.3333, 1.0, 0.257], ["H", 0.1667, 0.1667, 0.257], ["H", 0.3333, 0.5, 0.257], ["H", 0.5, 0.8333, 0.257], ["H", 0.6667, 0.6667, 0.257], ["H", 0.6667, 0.1667, 0.257], ["H", 0.8333, 0.5, 0.257], ["H", 0.0, 0.8333, 0.257], ["H", 1.0, 0.3333, 0.257], ["O", 0.7262, 0.8832, 0.8774], ["O", 0.2892, 0.826, 0.6939], ["O", 0.2476, 0.2201, 0.7642], ["O", 0.9726, 0.9682, 0.7462], ["Al", 0.1845, 0.3044, 0.8923], ["O", 0.8185, 0.9094, 0.6967], ["In", 0.1712, 0.6605, 0.6625], ["N", 0.2629, 0.0115, 0.9115], ["O", 0.7303, 0.6557, 0.9051], ["O", 0.8489, 0.6634, 0.636], ["Al", 0.6747, 0.9189, 0.712], ["In", 0.0991, 0.9411, 0.8755], ["N", 0.9341, 0.5175, 0.7945], ["O", 0.3183, 0.1601, 0.6376], ["Al", 0.5026, 0.8315, 0.9475], ["In", 0.3717, 0.6864, 0.7218], ["In", 0.2755, 0.2976, 0.7193], ["O", 0.6575, 0.4309, 0.7913], ["Al", 0.7303, 0.0382, 0.8053], ["O", 0.4843, 0.4597, 0.6344], ["O", 0.7003, 0.3443, 0.9628], ["O", 0.9931, 0.9342, 0.9135], ["Al", 0.8985, 0.8822, 0.8235], ["O", 0.108, 0.3065, 0.8028], ["N", 0.5373, 0.3355, 0.9011], ["Al", 0.9939, 0.9888, 0.7085], ["O", 0.5103, 0.5854, 0.8686], ["Al", 0.3177, 0.3949, 0.942], ["O", 0.8088, 0.6532, 0.9596], ["O", 0.0073, 0.586, 0.695], ["O", 0.564, 0.1364, 0.7496], ["N", 0.1766, 0.6379, 0.907], ["Al", 0.1449, 0.0499, 0.9353], ["O", 0.7279, 0.6164, 0.6863], ["O", 0.5498, 0.9538, 0.8093], ["O", 0.0051, 0.2258, 0.9072], ["O", 0.3124, 0.4648, 0.909], ["In", 0.3525, 0.092, 0.7614], ["O", 0.758, 0.8911, 0.8032], ["O", 0.9619, 0.9895, 0.6388], ["O", 0.8739, 0.2173, 0.9599], ["Al", 0.1687, 0.6463, 0.9453], ["In", 0.8058, 0.5482, 0.8256], ["O", 0.4671, 0.1068, 0.8655], ["O", 0.5403, 0.9981, 0.6389], ["In", 0.3267, 0.4406, 0.7788], ["O", 0.1664, 0.3532, 0.9633], ["O", 0.1097, 0.3314, 0.7397], ["O", 0.0102, 0.0523, 0.9606], ["O", 0.3022, 0.2543, 0.8714], ["Al", 0.7969, 0.4741, 0.7622], ["In", 0.3388, 0.4797, 0.6595], ["Al", 0.3887, 0.1627, 0.8915], ["O", 0.1862, 0.6388, 0.7447], ["O", 0.0808, 0.1608, 0.6952], ["O", 0.4698, 0.9705, 0.9597], ["O", 0.3554, 0.3498, 0.817], ["In", 0.5707, 0.2462, 0.7124], ["In", 0.1165, 0.7717, 0.7218], ["O", 0.3615, 0.6819, 0.6384], ["O", 0.2329, 0.5343, 0.6889], ["O", 0.7489, 0.3116, 0.6832], ["O", 0.6356, 0.3191, 0.6348], ["In", 0.0274, 0.1632, 0.767], ["Al", 0.5041, 0.3229, 0.8119], ["Al", 0.6276, 0.7727, 0.7753], ["Al", 0.4832, 0.4139, 0.8711], ["Al", 0.5911, 0.9258, 0.8813], ["O", 0.7423, 0.0955, 0.7139], ["O", 0.8093, 0.7268, 0.8457], ["Al", 0.6908, 0.7099, 0.8731], ["O", 0.997, 0.5123, 0.6387], ["O", 0.4189, 0.3697, 0.6836], ["O", 0.8147, 0.1221, 0.7734], ["O", 0.7231, 0.7074, 0.7591], ["O", 0.8281, 0.1604, 0.8309], ["Al", 0.4714, 0.3027, 0.6527], ["O", 0.4185, 0.1414, 0.8043], ["O", 0.4916, 0.1576, 0.6724], ["N", 0.0265, 0.05, 0.8445], ["O", 0.1624, 0.854, 0.8464], ["O", 0.4895, 0.8313, 0.9109], ["Al", 0.8543, 0.3613, 0.9477], ["Al", 0.5185, 0.8353, 0.652], ["Al", 0.9062, 0.7981, 0.7626], ["O", 0.0755, 0.9018, 0.6941], ["O", 0.8147, 0.1782, 0.6395], ["O", 0.2133, 0.2264, 0.9256], ["Al", 0.3184, 0.9666, 0.9446], ["O", 0.5891, 0.3971, 0.8448], ["In", 0.8037, 0.817, 0.9352], ["N", 0.662, 0.8439, 0.9593], ["O", 0.5352, 0.8105, 0.6885], ["O", 0.273, 0.0788, 0.9645], ["O", 0.4793, 0.6653, 0.7966], ["In", 0.9851, 0.1715, 0.6583], ["O", 0.8466, 0.3559, 0.7455], ["O", 0.9277, 0.6617, 0.7485], ["O", 0.6519, 0.8144, 0.6364], ["O", 0.5822, 0.8347, 0.7442], ["O", 0.9613, 0.8148, 0.7978], ["O", 0.3368, 0.6781, 0.9604], ["N", 0.8652, 0.4277, 0.8535], ["In", 0.9602, 0.369, 0.8184], ["In", 0.352, 0.6459, 0.8872], ["In", 0.2764, 0.997, 0.6722], ["O", 0.1343, 0.3457, 0.8591], ["In", 0.1144, 0.7086, 0.7859], ["O", 0.1975, 0.8395, 0.6392], ["Al", 0.4437, 0.7744, 0.818], ["O", 0.705, 0.1049, 0.8852], ["O", 0.6598, 0.4281, 0.7355], ["O", 0.1561, 0.3357, 0.6376], ["Al", 0.6584, 0.1853, 0.655], ["In", 0.0364, 0.4517, 0.7228], ["O", 0.4609, 0.8069, 0.856], ["O", 0.832, 0.4093, 0.914], ["In", 0.6807, 0.2808, 0.8769], ["O", 0.4758, 0.4591, 0.9599], ["Al", 0.1795, 0.252, 0.8338], ["Al", 0.0193, 0.2071, 0.9445], ["In", 0.8324, 0.5125, 0.6667], ["In", 0.8913, 0.1079, 0.8697], ["N", 0.4071, 0.5158, 0.7367], ["Al", 0.7378, 0.1715, 0.7459], ["O", 0.1946, 0.8875, 0.7605], ["O", 0.0132, 0.5083, 0.9619], ["In", 0.3647, 0.9683, 0.8316], ["O", 0.1806, 0.8048, 0.9596], ["O", 0.3432, 0.1421, 0.7183], ["In", 0.805, 0.7935, 0.6598], ["In", 0.6122, 0.5737, 0.7229], ["In", 0.0015, 0.5281, 0.8853], ["In", 0.6644, 0.4767, 0.9327], ["O", 0.2779, 0.7477, 0.8127]]}, "definitions": "The barrier for holes is the channel's valence edge less the insulator's, and that for electrons is the insulator's conduction edge less the channel's. By our own rule, the glass's valence edge passes over one filled level for every 20 anions, which in oxides usually puts it 0.2 to 0.7 eV under the highest, and with nitrogen can put it further. Its conduction edge passes over up to as many empty levels that are spread over fewer than ten atoms.", "notes_on_the_results": {"known_limit": "Against 12 measured cases on GaN and SiC, ten of this method's conduction edges were within about 0.8 eV, as often high as low. MgO's was about 3 eV too low, and that of an oxide of Al and Ti 1.5 eV too high. So a change in the barrier for electrons between insulators was no better than predicting none. "}, "run_times": ["r²SCAN and HSE06 on the channel's crystal (4 atoms): 11 s on 16 vCPUs (Intel Xeon).", "melt, quench and vibrations of the glass with PET-MAD, 6 runs (121 atoms): 1,070 to 2,894 s each on 4 vCPUs (AMD EPYC, Intel Xeon).", "r²SCAN relaxation of the glass in the DFT code, 6 runs (121 atoms): 257 to 461 s each on 16 vCPUs (Intel Xeon).", "levels of the glass in the DFT code, once with HSE06 and twice with dielectric-dependent PBE0, 6 runs (121 atoms): 355 to 848 s each on 16 vCPUs (Intel Xeon).", "melt and quench of the insulator on the channel with PET-MAD, 10 runs (303 atoms): 591 to 1,480 s each on 16 vCPUs (AMD EPYC, Intel Xeon).", "r²SCAN relaxation of the stack in the DFT code, 10 runs (393 atoms): 342 to 1,116 s each on 16 vCPUs (Intel Xeon)."]}